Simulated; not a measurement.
{"formula": "Na3Ca3AlSb4", "space_group": "P6_3mc", "property": "dielectric response", "method": {"name": "r²SCAN perturbation theory for the field, and r²SCAN+rVV10 finite displacements for the vibrations, at 0 K", "program": "dft", "known_error": "In our tests against measurements, in r²SCAN, electronic permittivities of main-group and closed-shell compounds were typically 4% too high (65 crystals), and static ones under 20 were 4% off (85, mostly measured at room temperature)."}, "notes": ["In our tests on crystals that have gaps under 1.5 eV and no Pb or Bi, the electronic permittivity was up to 40% off.", "The indices and the reflectance, at normal incidence, hold well below the gap and above the vibrations, and the polarisability is by Clausius and Mossotti's relation. A single permittivity is a mean over directions, and the single index and the reflectance follow from the mean electronic permittivity. The principal indices are listed lowest first, and the birefringence is their spread.", "Tensors have x along a and y in the plane of a and b, and a Born tensor is that of the atom at its site's listed position, with a row for each direction of the field. An element's sites are numbered in the structure's order.", "The listed frequencies are harmonic, at Γ and transverse, with each degenerate set given once. Stability away from Γ wasn't calculated.", "The static permittivity is for a cell that keeps its shape, so it leaves out any part from a piezoelectric strain.", "The values leave out spin–orbit coupling.", "The remaining notes are on the crystal's structure and ground state.", "Without spin–orbit coupling, a narrow gap in r²SCAN+rVV10 of a compound of Sb, Te, Hg or Tl can be too wide as well as too narrow."], "caution": "Some of these results are doubtful; see the notes after them.", "structure": {"cell": {"a": 9.974, "c": 7.578}, "sites": [["Na", "6c", 0.1409, 0.8591, 0], ["Ca", "6c", 0.4791, 0.5209, 0.3227], ["Al", "2b", "1/3", "2/3", 0.6973], ["Sb", "2b", "1/3", "2/3", 0.0556], ["Sb", "6c", 0.1874, 0.8126, 0.5913]], "relaxed_in": "r²SCAN+rVV10", "starting_structure": "a measured one from the Crystallography Open Database"}, "values": {"static_permittivity": 14.4, "electronic_permittivity": 7.92, "ionic_permittivity": 6.5, "refractive_index": 2.81, "principal_refractive_indices": [2.762, 2.762, 2.915], "birefringence": 0.153, "reflectance_below_the_gap": 0.226, "electronic_polarisability_Å3_per_formula_unit": 54.4, "static_permittivity_tensor": [[13.6, 0, 0], [0, 13.6, 0], [0, 0, 16.1]], "electronic_permittivity_tensor": [[7.63, 0, 0], [0, 7.63, 0], [0, 0, 8.5]], "born_charges_e": [{"site": "Na", "mean": 1.11, "tensor": [[1.03, 0.23, -0.08], [0.23, 1.3, 0.05], [-0.17, 0.1, 0.99]]}, {"site": "Ca", "mean": 2.13, "tensor": [[2.48, -0.82, -0.65], [-0.82, 1.53, 0.37], [-0.17, 0.1, 2.37]]}, {"site": "Al", "mean": 1.49, "tensor": [[1.3, 0, 0], [0, 1.3, 0], [0, 0, 1.88]]}, {"site": "Sb1", "mean": -3.03, "tensor": [[-2.68, 0, 0], [0, -2.68, 0], [0, 0, -3.74]]}, {"site": "Sb2", "mean": -2.72, "tensor": [[-2.56, -0.27, -0.26], [-0.27, -2.87, 0.15], [-0.14, 0.08, -2.74]]}], "infrared_active_frequencies_cm-1": [68, 76, 91, 97, 100, 100, 128, 130, 132, 143, 145, 162, 165, 173, 231, 260, 322], "permittivity_that_each_adds": [0.03, 0.03, 0.35, 0.61, 0.0, 0.12, 0.07, 0.83, 0.21, 1.36, 2.29, 0.07, 0.03, 0.02, 0.29, 0.14, 0.05], "other_optical_frequencies_cm-1": [56, 66, 68, 71, 72, 78, 83, 88, 98, 103, 124, 128, 128, 132, 136, 137, 153, 163, 192, 206, 221, 224, 225, 271, 309], "highest_polar_longitudinal_frequency_cm-1": 325}, "ground_state": {"method": "r²SCAN+rVV10", "program": "dft", "energy_above_hull_meV_per_atom": 0, "magnetic_order": "none"}, "notes_on_the_results": {"notes": ["The least direct gap is only 0.74 eV in r²SCAN+rVV10, whose gaps are usually too narrow, so the electronic permittivity and the figures that grow with it may be too large. In our tests r²SCAN's ε∞ was 7% above measurement in GaAs, but 29% in Cu₂O, whose band edge has d states.", "Of the 6.50 that the ions add to the mean permittivity, 2.29 comes from the vibration at 145 cm⁻¹ (kinetic energy 39% Na, 34% Ca and 26% Sb), 1.36 from that at 143 cm⁻¹ (65% Ca and 29% Sb) and 0.83 from that at 130 cm⁻¹ (54% Ca, 29% Na and 18% Sb). The lowest vibration that adds 0.1 or more is at 91 cm⁻¹ (70% Sb and 28% Na), and adds 0.35. The polar vibrations' mean frequency, weighted by what each adds and taken over inverse squares, is 132 cm⁻¹.", "The lowest optical vibration's kinetic energy is 75% Sb, 15% Ca and 10% Na, and the highest one's 84% Al."]}, "run_times": {"this_property": ["r²SCAN+rVV10 finite-difference Γ-point phonons with their ground state (22 atoms, 80 k-points): 6.3 min on 16 vCPUs (Intel Xeon).", "r²SCAN DFPT permittivity and Born charges with their ground state (22 atoms, 80 k-points, 252-point k-mesh for the density and further k-points of its own for the field's response): 2.2 min on 16 vCPUs (AMD EPYC).", "Together these used 2.3 vCPU-hours."]}}